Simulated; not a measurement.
{"step": "CH2CH* → CH2C* + H*", "face": "NiAl(100)", "about": "Part of a network of reactions for the thermal atomic layer deposition of NiAl on itself. The slab was cut from the crystal at rev-vdW-DF2's lattice (a = 2.881 Å), and is 8.6 Å thick, with its lowest 57% of atoms held and Al outermost. In rev-vdW-DF2 its surface energy is 26% above that of the lowest face that was tried, (110), at chemical potentials midway between those of the film's equilibria with its two neighbouring solids. In rev-vdW-DF2's tests of this slab with Cl, CO and an adatom, a finer k-mesh than the energies' moved an energy of adsorption by up to 0.02 eV (1.4%), a wider cell (where the site was the same) by 0.007 eV (0.4%), and more held layers by 0.03 eV (1.9%), where the percentages are of those energies' mean size.", "method": "Plane-wave PAW DFT in our DFT code. rev-vdW-DF2 made the structures and vibrations, from starts that learned potentials proposed, and r²SCAN+rVV10, optB88-vdW and RPBE are single points on those structures. optB88-vdW is close kin to rev-vdW-DF2, so their agreement shows little, and RPBE has no dispersion, so it binds large fragments too weakly. A star marks what is adsorbed. Each fragment is alone in its cell on a clean face, where a film that grows is crowded and rough. Energies are electronic, with no zero-point energy unless they say so. The slab is Al48Ni36, with its lowest 48 atoms held, in a cell of 1.00 nm² by 25 Å, with a dipole correction. Its k-mesh is 2×2 shifted for structures and 3×3 shifted for energies, which are extrapolated from a Gaussian smearing of 0.2 eV. Each energy had a search for lower electronic states. rev-vdW-DF2's also tested for a magnet, and the other methods have spin only where it found one. Wavenumbers are with the slab held still, so by the reduced mass the stretch of a bond to one of its atoms is too low, by up to about half where that atom is much the lighter. Reactants and products are each at their lowest found, and apart, from runs that aren't among those timed here. Atoms count as bonded within 1.22 times the sum of their covalent radii plus 0.1 Å, and hollows of different stacking aren't told apart.", "search": "The learned potential PET-MAD began 18 scans and 40 guesses with the bonds half made, and refined the lowest, which it also tried at 24 other places. Another learned potential climbed from 32 copies of the lowest tops. DFT tried 3 of the lowest paths, and a lower one may exist. Moves between sites and conformers are taken to be faster than the step. One calculator jumped between all these structures, which is the likely cause of any warning on its trajectory's energy.", "known_errors": ["Against 15 barriers of small molecules on Ru, Rh, Ir and NiAl, derived from measurements (three are those of functionals that match molecular beams, one of them RPBE), the mean absolute error was 0.41 eV (46% of the mean size) in rev-vdW-DF2, 0.50 (55%) in r²SCAN+rVV10, 0.35 (39%) in optB88-vdW and 0.16 (18%) in RPBE. On average rev-vdW-DF2 put the 7 from the gas 0.56 eV (77%) too low, the 5 splittings on the surface 0.29 eV (31%) too low and the 3 recombinations 0.28 eV (22%) too high. In rev-vdW-DF2, 29 differences between them of over 0.2 eV (0.87 on average) were 58% off, and 86% had the right sign. So rev-vdW-DF2 missed our pass mark (0.2 eV and 25%, with differences under 50% off and 85% right in sign). RPBE met it. Trends between faces are barely tested. No measured case had a halogen, a precursor or a large ligand, or was on Mo or a silicide.", "A random 162 steps were searched again on PET-MAD alone, about three times as hard and from another seed. In rev-vdW-DF2 its top was over 0.1 eV lower (about 14% of a typical barrier) in 24, and that much higher in 11. Only 10 of the lower ones were converged saddles that lead to the products, and those were at most 0.5 eV lower.", "As a test of the program alone, VASP made r²SCAN+rVV10 single points on the same structures for 1099 steps of smaller fragments without spin. Its barriers differed from our DFT code's by a mean 0.004 eV (0.6% of their mean size), and by at most 0.03."], "outcome": "The top is a saddle that was converged on DFT's forces, with a negative curvature along its mode. DFT relaxations from its two sides gave the structures before and after it. Those could stop at 0.05 eV/Å, so either may be a shelf and no true minimum.", "top_above_the_reactants_eV": {"rev-vdW-DF2": 1.43, "r²SCAN+rVV10": 1.47, "optB88-vdW": 1.47, "RPBE": 1.52, "range": "0.09 eV, 6% of their mean size (0.04 eV without RPBE)"}, "reaction_energy_eV": {"rev-vdW-DF2": 0.22, "r²SCAN+rVV10": 0.21, "optB88-vdW": 0.2, "RPBE": 0.32, "range": "0.12 eV, 51% of their mean size (0.02 eV without RPBE)", "signs": "agree"}, "rates": {"about": "By transition-state theory, at kT/h over the highest in free energy of the top and the two sides, with no tunnelling, diffusion or count of equivalent paths. Where two fragments meet, a constant is per site, and is to be multiplied by both coverages. The adsorbate's atoms vibrate harmonically on a rigid slab, with imaginary modes and those under 50 cm⁻¹ raised to that, which understates the entropy of what is loosely bound.", "°C": [200, 300, 400], "forward": {"rev-vdW-DF2_zero_point_change_to_the_top_eV": -0.13, "rev-vdW-DF2_prefactor_over_the_top_at_300_°C_per_s": "1.5e+13", "log10_rate_constant_per_s": {"rev-vdW-DF2": [-0.7, 1.8, 3.5], "r²SCAN+rVV10": [-1.2, 1.4, 3.2], "optB88-vdW": [-1.2, 1.4, 3.2], "RPBE": [-1.7, 0.9, 2.8], "range": [1.0, 0.9, 0.7], "range_without_RPBE": [0.5, 0.4, 0.3]}}, "backward": {"rev-vdW-DF2_zero_point_change_to_the_top_eV": -0.04, "rev-vdW-DF2_prefactor_over_the_top_at_300_°C_per_s": "1.1e+13", "log10_rate_constant_per_s": {"rev-vdW-DF2": [0.6, 2.8, 4.4], "r²SCAN+rVV10": [-0.1, 2.3, 3.9], "optB88-vdW": [-0.1, 2.2, 3.9], "RPBE": [0.6, 2.8, 4.3], "range": [0.7, 0.6, 0.5], "range_without_RPBE": [0.7, 0.6, 0.5]}}}, "in_rev-vdW-DF2": {"apart": {"CH2CH*": "C to 2 Al (×2)", "CH2C*": "C to 4 Al and 1 Ni; C to 1 Al", "H*": "H to 1 Al"}, "along_the_path": {"before": {"eV_against_the_top_on_the_structures_mesh": -1.41, "parting_C1–H2_Å": 1.1, "bonded": "C to 2 Al; C to 1 Al"}, "top": {"eV_against_the_top_on_the_structures_mesh": 0.0, "parting_C1–H2_Å": 1.75, "bonded": "C to 4 Al and 1 Ni; H to 1 Al; C to 1 Al"}, "after": {"eV_against_the_top_on_the_structures_mesh": -1.09, "parting_C1–H2_Å": 4.45, "bonded": "C to 4 Al and 1 Ni; H to 1 Al; C to 1 Al"}}, "at_the_top": {"bonds_to_the_slab_Å": {"C1–Al(s)": [2.17, 2.17, 2.23, 2.34], "C1–Ni(s)": [2.33], "H2–Al(s)": [1.66], "C3–Al(s)": [2.07]}, "own_bonds_Å": {"C1–C3": 1.47, "C3–H4": 1.1, "C3–H5": 1.1}, "bader_charge_e": -2.36, "bader_charges_e": {"C1": -1.39, "H2": -0.48, "C3": -0.51, "H4": 0.01, "H5": 0.01}, "work_function_eV": {"clean": 4.22, "with_it": 4.17}, "d_band_centre_of_the_bonded_atoms_when_clean_eV": -1.98, "largest_move_of_a_slab_atom_Å": 0.18, "wavenumbers_cm-1": "827i 188 241 248 324 446 492 676 826 1033 1077 1429 1603 2935 2996", "structure_Å": "C1 0.00 0.00 0.86; H2 -0.32 1.55 1.62; C3 0.22 -1.09 1.82; H4 1.15 -1.09 2.41; H5 -0.63 -1.45 2.41; Ni(s) 0.03 -0.08 -1.47; Al(s) -0.41 2.03 0.03; Al(s) -1.94 -0.35 -0.04; Al(s) 0.44 -2.16 0.06; Al(s) 1.93 0.43 -0.04"}}, "run_times": ["a search for a fragment's poses with the learned potential PET-MAD (89 atoms): 142 s on 16 vCPUs (Intel Xeon).", "a search for a step's saddles with the learned potential PET-MAD (89 atoms): 547 s on 16 vCPUs (AMD EPYC).", "rev-vdW-DF2 search for a saddle and its ends in our DFT code, with the learned potential PET-MAD choosing the steps (89 atoms): 1,010 s on 16 vCPUs (AMD EPYC).", "rev-vdW-DF2 relaxation of a slab in our DFT code (84 atoms): 53 s on 16 vCPUs (Intel Xeon).", "rev-vdW-DF2 single point on a slab in our DFT code, with a search for lower electronic states, 3 runs (84 to 89 atoms): 25 to 516 s each on 16 vCPUs (AMD EPYC, Intel Xeon).", "r²SCAN+rVV10 single point on a slab in our DFT code, with a search for lower electronic states, 2 runs (84 to 89 atoms): 159 to 214 s each on 16 vCPUs (AMD EPYC, Intel Xeon).", "optB88-vdW single point on a slab in our DFT code, with a search for lower electronic states, 2 runs (84 to 89 atoms): 37 to 214 s each on 16 vCPUs (AMD EPYC, Intel Xeon).", "RPBE single point on a slab in our DFT code, with a search for lower electronic states, 2 runs (84 to 89 atoms): 58 to 85 s each on 16 vCPUs (Intel Xeon).", "searches for saddles and their ends with a learned potential, and not DFT (89 atoms): 19 s on one shared H100.", "rev-vdW-DF2 force constants of an adsorbate by finite differences in our DFT code (89 atoms): 1,273 s on 16 vCPUs (Intel Xeon)."]}